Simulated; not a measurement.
{"formula": "KCoNpS3", "space_group": "P2_1/m", "property": "altermagnetism and spin splitting", "method": {"name": "r²SCAN", "program": "dft", "known_error": "Its classing of a given order agreed with a second analysis for all 137 antiferromagnets in our tests, so it is as sure as the calculated order and structure."}, "notes": ["These values belong to the calculated collinear order, which may well not be the real one, and another order would have others.", "In the calculated order, spins are parallel out to 2.64 Å, and opposed in all of the Co–Np pairs at 3.29 Å and in none of the Co–Co pairs at 3.99 Å. The real crystal's pattern can be another.", "The values leave out spin–orbit coupling.", "The remaining notes are on the crystal's structure and ground state.", "A partly filled 5f shell has several states in r²SCAN, and a calculation can end in one that is up to 0.1 eV per atom above the lowest, with another gap and another ranking of the magnetic orders.", "The moments on neptunium are the spins alone, without the orbital moment, which opposes the spin and is usually as large or larger. The real moments on neptunium, and their order, may be quite different, or they may vanish.", "r²SCAN puts the filled 5f levels of neptunium too high and the empty ones too low, which can close a gap.", "The ground state's two gaps alone don't show whether spin–orbit coupling has inverted the bands.", "r²SCAN can give a metal moments that are too large, or that the real one lacks, and can choose the wrong order."], "caution": "The crystal's structure or ground state is in some doubt; see the notes after the results.", "values": {"is_altermagnet": false, "largest_spin_moment_within_a_sphere_μB": 3.18}, "structure": {"cell": {"a": 8.773, "b": 3.988, "c": 9.067, "beta": 107.54}, "sites": [["K", "2e", 0.1956, 0.25, 0.2284], ["Co", "2e", 0.0854, 0.25, 0.5789], ["Np", "2e", 0.6788, 0.25, 0.1633], ["S", "2e", 0.1159, 0.25, 0.8472], ["S", "2e", 0.5431, 0.25, 0.8461], ["S", "2e", 0.8043, 0.25, 0.4761]], "relaxed_in": "r²SCAN", "starting_structure": "a calculated one from the Alexandria database"}, "ground_state": {"method": "r²SCAN", "program": "dft", "energy_above_hull_meV_per_atom": 32, "magnetic_order": "antiferromagnetic", "kind_of_order_is_decided_in_this_method": false}, "notes_on_the_results": {"notes": ["It isn't an altermagnet, since a translation takes one spin's atoms to the other's, which makes the two spins' bands the same at every k-point. None of the orders that were searched is one.", "The remaining notes are on the crystal's structure and ground state.", "The magnetic order is undecided, since the lowest states are too close to rank with confidence.", "The ground state's bands, in r²SCAN, touch or overlap only slightly, and that functional can close a real gap."]}}